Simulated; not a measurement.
{"formula": "Cs2UI2Br4", "space_group": "I4/mmm", "property": "electric field gradients and quadrupole couplings", "method": {"name": "r²SCAN+U (U = 1 eV on uranium)", "program": "dft", "known_error": "In our tests on 74 crystals, none a known magnet or with a U, 83 quadrupole couplings lay typically 10% from the measured ones, but small ones can be far off, and in four salts with nearly degenerate d orbitals Fe's Mössbauer splittings were mostly 1.6 to 3 times too large."}, "notes": ["The gradients are for atoms at rest. Vzz is the tensor's principal value of largest size. A coupling is the size of eQVzz/h, for the isotope's tabulated quadrupole moment Q (Stone, IAEA, INDC(NDS)-0833, 2021).", "Spin–orbit coupling is left out, which can move the gradients at and beside U and I. In our tests it moved some heavy elements' by next to nothing, and Bi's in Bi₂Se₃ by over half.", "The gradients are those of the magnetic state, whose order, uneven filling of the orbitals or slight distortion can give a site a gradient or an asymmetry that the structure's symmetry forbids. Where it makes a site's atoms differ, the largest is given. An NQR line leaves out the hyperfine field of that order, which would split it.", "The remaining notes are on the crystal's structure and ground state.", "The ground state's moments on uranium are the spins alone, without the orbital moments that spin–orbit coupling brings. The real moments on uranium, and their order, may be quite different, or they may vanish.", "In our tests on UO₂, CeO₂ and CeF₃, the gap in r²SCAN+U was about 1 to 3 eV too narrow (against the measured gaps in Chen and Kaltsoyannis, J. Phys. Chem. C 126, 11426, 2022; Lukens et al., Chemical Science, 2023; and Itoh et al., Journal of Luminescence, 2009).", "With spin–orbit coupling a gap in r²SCAN+U is usually too narrow, so it needn't be nearer the real one than the gap without.", "r²SCAN+U can choose the wrong magnetic order, or give one to a crystal that really has none."], "caution": "The crystal's structure or ground state is in some doubt; see the notes after the results.", "structure": {"cell": {"a": 8.087, "c": 11.801}, "sites": [["Cs", "4d", 0, 0.5, 0.25], ["U", "2a", 0, 0, 0], ["I", "4e", 0, 0, 0.259], ["Br", "8h", 0.2421, 0.2421, 0]], "relaxed_in": "r²SCAN+U (U = 1 eV on uranium)", "starting_structure": "a calculated one from the Alexandria database"}, "values": {"sites": {"Cs": {"Vzz_1e21_V_per_m2": 1.62, "asymmetry": 0.0, "isotope": "133Cs", "quadrupole_coupling_size_MHz": 0.135, "highest_NQR_line_MHz": 0.029}, "U": {"Vzz_1e21_V_per_m2": null}, "I": {"Vzz_1e21_V_per_m2": 10.4, "asymmetry": 0.0, "isotope": "127I", "quadrupole_coupling_size_MHz": 174, "highest_NQR_line_MHz": 52.2}, "Br": {"Vzz_1e21_V_per_m2": 5.85, "asymmetry": 0.35, "Vzz_axis": "at right angles to c (towards a neighbouring U)", "isotope": "79Br", "quadrupole_coupling_size_MHz": 43.7, "highest_NQR_line_MHz": 22.3}}}, "ground_state": {"method": "r²SCAN+U", "program": "dft", "energy_above_hull_meV_per_atom": 1, "magnetic_order": "ferromagnetic", "kind_of_order_is_decided_in_this_method": false}, "notes_on_the_results": {"notes": ["In 10²¹ V/m², Vzz comes out as +4.28 (asymmetry 0.00) at U. That isn't given as a value, since the f shell may be partly filled, and this calculation can't be relied on for which of its orbitals are filled.", "By Löwdin's projections, Br's p orbital along the axis of Vzz holds 1.71 electrons, and the two across it 1.80 each on average. These counts move charge from anions to cations, so they compare only between sites with like neighbours, and to about 0.03 electron. In our tests an imbalance of under 0.2 electron followed the gradient poorly.", "The remaining notes are on the crystal's structure and ground state.", "The magnetic order is undecided, since the lowest states are too close to rank with confidence. The spins lie 8.1 Å or more apart and hardly couple, so they would be paramagnetic at all but the lowest temperatures.", "The electrons with a U may settle in several states, and this is the lowest that a search found in this cell."]}, "run_times": {"this_property": ["r²SCAN+U single point with electric field gradients (9 atoms, 128 k-points, spin-polarised): 50 s on 4 vCPUs (Intel Xeon).", "r²SCAN+U single point (9 atoms, 128 k-points, spin-polarised): 55 s on 4 vCPUs (Intel Xeon).", "Together these used 7.0 vCPU-minutes."]}}